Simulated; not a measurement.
{"formula": "KNa2BS3", "space_group": "Pmmn", "property": "electric field gradients and quadrupole couplings", "method": {"name": "r²SCAN+rVV10", "program": "dft", "known_error": "In our tests on 74 crystals, 83 quadrupole couplings of various elements lay typically 10% from the measured ones, and within 25% four times in five, though small ones can be far off."}, "notes": ["The gradients are for atoms at rest. Vzz is the tensor's principal value of largest size. A coupling is the size of eQVzz/h, for the isotope's tabulated quadrupole moment Q (Stone, IAEA, INDC(NDS)-0833, 2021). A site's number counts its element's sites in the structure's order.", "The remaining notes are on the crystal's structure and ground state.", "The gap in r²SCAN+rVV10 is typically 20 to 30% too narrow, by our tests."], "caution": "Some of these results are doubtful; see the notes after them.", "structure": {"origin_choice": 2, "cell": {"a": 6.79, "b": 7.239, "c": 6.785}, "sites": [["K", "2a", 0.25, 0.25, 0.0513], ["Na", "4e", 0.25, 0.5324, 0.6134], ["B", "2b", 0.25, 0.75, 0.2135], ["S", "2b", 0.25, 0.75, 0.9461], ["S", "4f", 0.5194, 0.25, 0.6467]], "relaxed_in": "r²SCAN+rVV10", "starting_structure": "a calculated one, made by putting other elements into a structure from the Materials Project or the Crystallography Open Database and relaxing it with the learned potential PET-OMat"}, "values": {"sites": {"K": {"Vzz_1e21_V_per_m2": -2.12, "asymmetry": 0.3, "isotope": "39K", "quadrupole_coupling_size_MHz": 3.09, "highest_NQR_line_MHz": 1.57}, "Na": {"Vzz_1e21_V_per_m2": 0.8, "asymmetry": 0.1, "isotope": "23Na", "quadrupole_coupling_size_MHz": 2.02, "highest_NQR_line_MHz": 1.01}, "B": {"Vzz_1e21_V_per_m2": 2.43, "asymmetry": 0.04, "Vzz_axis": "along b", "isotope": "11B", "quadrupole_coupling_size_MHz": 2.38, "highest_NQR_line_MHz": 1.19}, "S1": {"Vzz_1e21_V_per_m2": -9.44, "asymmetry": 0.9, "isotope": "33S", "quadrupole_coupling_size_MHz": 15.8, "highest_NQR_line_MHz": 8.92}, "S2": {"Vzz_1e21_V_per_m2": 9.21, "asymmetry": 1.0, "isotope": "33S", "quadrupole_coupling_size_MHz": 15.5, "highest_NQR_line_MHz": 8.92}}}, "ground_state": {"method": "r²SCAN+rVV10", "program": "dft", "energy_above_hull_meV_per_atom": 34, "magnetic_order": "none"}, "notes_on_the_results": {"notes": ["By Löwdin's projections, B's p orbital along the axis of Vzz holds 0.65 electrons, and the two across it 0.83 each on average. These counts move charge from anions to cations, so they compare only between sites with like neighbours, and to about 0.03 electron. In our tests an imbalance of under 0.2 electron followed the gradient poorly.", "Where the asymmetry is near 1, Vzz's sign and axis say little."]}, "run_times": {"this_property": ["r²SCAN+rVV10 single point with electric field gradients (14 atoms, 108 k-points): 28 s on 4 vCPUs (Intel Xeon).", "r²SCAN+rVV10 single point (14 atoms, 108 k-points): 48 s on 4 vCPUs (Intel Xeon).", "Together these used 5.1 vCPU-minutes."]}}